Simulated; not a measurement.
{"material": "amorphous SiO₂/largely crystalline HfO₂ with an oxide layer of 50% Lu and 50% Mo", "family": "dipole layers between amorphous silica and largely crystalline hafnia", "design": {"dopant": "Lu", "codopant": "Mo", "share": 50}, "added_cations_1e14_per_cm2": {"Lu": 3.63, "Mo": 3.63}, "method": "Learned potentials made this structure. NEP89 quenched the two films, and PET-MAD relaxed them, and then, with every mass set to 25 u, melted the middle of the stack at 5000 K, held it at 3200 K for 4.5 ps, cooled it to 1400 K in 9 ps and then to 100 K, and relaxed it. r²SCAN at 500 eV (PAW, Γ point, dipole correction) then relaxed it for up to 12 steps, towards 0.12 eV/Å. Atoms tagged 0 stayed where the potentials put them, and those tagged 2 moved as one body. The undoped stacks' and crystalline oxides' values were calculated beforehand in the DFT code, with the same PAW files. A threshold shift is the vacuum step of a blank, which is the same stack with a layer of HfO₂, less this stack's.", "check_against_measurements": "This method missed its check: for six elements, differences between mean shifts were 0.32 V off, where 0.25 was allowed and predicting no change gives 0.44. That supports a large change's direction, and not its size. The other quantities are unchecked. No measured shift was compared for Lu. No measured shift was compared for Mo.", "limits": "There is no silicon channel, gate metal or fixed charge, and the layer was put at the interface by hand. The potentials have no explicit long-range electrostatics. PET-MAD's energies favour large dipoles more than r²SCAN's do, so it probably exaggerates differences between layers. The slab's free faces can set its gap. The melt's height is fixed by an assumed volume for each oxide, which the added thickness mostly repeats.", "note": "This is one small glass. Its step scatters from glass to glass by 0.6 to 1.2 V, depending on the layer, so only the mean of many is a prediction. A state's shares are as the DFT code divides it among the atoms, and another division would give other shares.", "zero_of_the_shifts": "The blank only adds HfO₂ to HfO₂, which should shift nothing, yet its vacuum step lies 0.26 ± 0.05 V from that of the stack with no layer, for an unknown cause. So the zero of these shifts is unsure by about that much, and those from the blank were mostly more negative than the measured ones. This layer's mean shift is negative from the blank and positive from the stack with no layer, so the calculation doesn't show which way it moves a threshold.", "threshold_shift_of_all_cells_V": {"mean": -0.122, "standard_error": 0.081, "cells": 127, "mean_from_the_stack_with_no_layer": 0.147}, "r2SCAN": {"vacuum_step_hafnia_less_silica_eV": -1.951, "slab_gap_eV": 2.472, "highest_filled_state_shares": {"O": 0.89, "Si": 0.03, "Hf": 0.0, "Lu": 0.08, "Mo": 0.0}, "lowest_empty_state_shares": {"O": 0.4, "Si": 0.01, "Hf": 0.0, "Lu": 0.01, "Mo": 0.57}, "threshold_shift_V": 0.359, "largest_force_left_eV_per_angstrom": 0.089, "dopants": {"Lu": {"effective_coordination_number": 5.63, "oxygen_bond_angstrom": 2.218, "share_of_its_oxygens_on_Si": 0.41, "share_of_its_oxygens_on_Hf": 0.14}, "Mo": {"effective_coordination_number": 4.04, "oxygen_bond_angstrom": 1.783, "share_of_its_oxygens_on_Si": 0.19, "share_of_its_oxygens_on_Hf": 0.12}}, "Si_O_Si_bridges": 43, "oxygens_on_one_Si": 10, "O_O_bonds": 0}, "structure_from_the_learned_potentials": {"cell_angstrom": [10.5, 10.5, 30.0], "elements": "O O O Si O Si O Si O O O Si Si O Si O Si O O Si O O O Si Si O O O Si Si O Si O Si O Si O Si O Si O O Si O Si O O O O Si O O O O O O O O O O Si O Si O Si O O O O O Si O O O O O Hf O Hf Hf Hf Hf O O O O Hf O O Hf O O Hf O O Hf O O Hf O O O Hf O O O O Hf O Hf Hf O O O Hf O Hf O Hf O Hf O O Hf O O O O O O O O O O Hf Hf O Hf O Hf O O Hf O O O Lu Mo O O Lu O O O O Mo Mo O O O Lu O O O Lu O O Mo O O", "tags": "00010110010111000001011011011100011010101001101101001010110000110101000111112111221121212222221222112111212122122211121211122221211211212212211211111111111111111111111111", "positions_angstrom": [[5.747, 2.725, 7.694], [1.735, 3.892, 5.725], [0.318, 4.396, 7.871], [6.392, 2.894, 9.16], [6.294, 5.914, 7.554], [4.765, 3.841, 11.647], [1.854, 4.425, 10.198], [0.259, 4.372, 6.244], [9.318, 0.576, 5.463], [8.83, 7.721, 11.649], [5.131, 6.697, 5.458], [9.382, 9.108, 11.046], [0.504, 4.895, 9.396], [0.78, 2.595, 11.829], [8.843, 1.992, 6.123], [10.344, 5.91, 5.841], [7.461, 5.685, 8.656], [9.013, 8.357, 6.103], [1.593, 8.544, 7.827], [6.789, 10.238, 9.548], [6.5, 4.325, 5.503], [7.314, 0.254, 13.28], [9.662, 10.189, 12.234], [5.953, 2.95, 6.104], [1.332, 7.972, 9.382], [6.159, 7.587, 12.333], [3.918, 0.04, 8.69], [9.844, 4.097, 10.284], [8.749, 0.833, 12.935], [4.872, 9.231, 8.558], [9.634, 3.344, 5.634], [9.035, 6.769, 6.305], [1.346, 0.962, 8.496], [1.891, 3.752, 11.683], [5.767, 3.161, 12.74], [6.416, 5.857, 5.924], [0.241, 8.919, 10.178], [2.049, 9.017, 6.345], [6.796, 1.376, 9.671], [10.226, 0.905, 8.526], [7.182, 6.449, 10.058], [4.352, 7.884, 7.796], [3.193, 3.701, 6.453], [0.588, 6.504, 9.355], [7.466, 6.808, 11.671], [0.735, 9.336, 5.487], [5.481, 9.246, 10.132], [7.616, 5.554, 12.648], [9.304, 1.963, 7.692], [5.44, 2.873, 14.341], [8.743, 6.346, 7.878], [9.842, 10.011, 7.8], [1.535, 4.87, 12.855], [4.4, 3.028, 5.54], [8.167, 9.677, 10.101], [3.531, 5.275, 6.934], [5.288, 3.481, 10.168], [3.334, 3.111, 11.894], [7.236, 1.981, 5.788], [2.794, 10.474, 6.452], [9.833, 9.723, 6.2], [7.792, 6.409, 5.35], [9.876, 2.618, 11.009], [8.706, 2.217, 12.049], [3.943, 6.858, 6.56], [9.87, 1.344, 10.014], [7.516, 4.09, 8.973], [6.339, 9.793, 8.012], [2.828, 7.73, 5.747], [3.059, 2.506, 7.575], [2.815, 0.906, 7.805], [9.451, 1.351, 14.389], [2.258, 7.963, 21.019], [0.524, 5.236, 18.747], [7.5, 10.131, 19.054], [0.821, 7.833, 18.956], [0.491, 5.575, 24.22], [3.989, 5.138, 18.976], [9.192, 3.852, 19.16], [0.513, 1.338, 20.516], [2.242, 8.239, 23.115], [7.49, 5.576, 24.22], [2.272, 2.743, 20.976], [5.729, 0.196, 20.798], [7.491, 6.828, 22.636], [4.005, 10.406, 18.965], [9.24, 8.239, 23.118], [5.688, 2.726, 20.993], [7.488, 4.104, 22.832], [5.737, 2.988, 23.122], [0.489, 9.354, 22.832], [9.238, 4.428, 24.647], [7.491, 0.323, 24.226], [7.488, 1.577, 22.644], [9.232, 8.232, 17.529], [0.49, 0.322, 24.226], [5.744, 9.676, 24.647], [2.24, 4.425, 24.65], [2.257, 3.953, 19.334], [9.215, 3.155, 17.039], [7.493, 9.356, 22.829], [5.796, 7.962, 20.961], [7.461, 6.488, 20.442], [1.92, 8.033, 15.981], [5.735, 1.62, 24.598], [7.633, 1.07, 16.282], [2.238, 6.868, 24.588], [0.487, 6.517, 20.477], [5.74, 6.87, 24.59], [3.989, 5.575, 24.218], [5.702, 3.935, 19.382], [3.986, 4.102, 22.83], [9.238, 9.674, 24.65], [9.241, 1.618, 24.598], [2.325, 9.248, 19.433], [6.886, 7.568, 18.642], [5.657, 9.222, 19.387], [2.237, 1.615, 24.601], [9.4, 9.27, 19.187], [5.737, 4.43, 24.644], [3.997, 1.341, 20.516], [5.743, 5.417, 20.797], [10.38, 6.703, 14.51], [2.238, 2.985, 23.125], [0.49, 6.827, 22.635], [3.99, 6.828, 22.635], [2.242, 9.673, 24.645], [7.424, 5.065, 18.906], [9.242, 6.868, 24.592], [9.231, 2.743, 20.907], [2.195, 5.415, 20.748], [0.49, 1.575, 22.643], [2.269, 0.207, 20.837], [4.651, 4.156, 14.794], [9.238, 2.987, 23.124], [3.974, 6.538, 20.5], [3.987, 1.576, 22.643], [5.743, 8.239, 23.116], [7.397, 2.592, 19.05], [3.992, 0.322, 24.225], [3.994, 9.355, 22.832], [9.182, 7.94, 20.74], [7.518, 1.235, 20.519], [0.49, 4.102, 22.833], [5.099, 1.414, 14.809], [0.557, 2.729, 19.055], [6.353, 10.28, 15.01], [8.516, 2.42, 15.6], [4.548, 9.176, 15.597], [2.938, 8.967, 13.21], [5.88, 5.67, 13.871], [1.293, 4.991, 15.923], [3.967, 6.798, 14.18], [6.265, 6.128, 16.096], [8.872, 5.935, 16.638], [7.523, 7.076, 16.869], [0.461, 5.09, 14.383], [9.646, 3.943, 14.47], [9.295, 0.242, 20.735], [3.968, 2.689, 19.001], [4.108, 7.586, 11.728], [0.602, 10.379, 18.959], [7.372, 8.442, 15.77], [4.602, 5.433, 11.905], [0.345, 6.84, 17.011], [9.24, 5.408, 20.597], [2.729, 7.881, 10.176], [3.256, 8.285, 14.805], [7.066, 3.264, 14.931], [3.959, 7.938, 19.06]]}, "structure_after_r2SCAN": {"cell_angstrom": [10.5, 10.5, 30.0], "elements": "O O O Si O Si O Si O O O Si Si O Si O Si O O Si O O O Si Si O O O Si Si O Si O Si O Si O Si O Si O O Si O Si O O O O Si O O O O O O O O O O Si O Si O Si O O O O O Si O O O O O Hf O Hf Hf Hf Hf O O O O Hf O O Hf O O Hf O O Hf O O Hf O O O Hf O O O O Hf O Hf Hf O O O Hf O Hf O Hf O Hf O O Hf O O O O O O O O O O Hf Hf O Hf O Hf O O Hf O O O Lu Mo O O Lu O O O O Mo Mo O O O Lu O O O Lu O O Mo O O", "tags": "00010110010111000001011011011100011010101001101101001010110000110101000111112111221121212222221222112111212122122211121211122221211211212212211211111111111111111111111111", "positions_angstrom": [[5.747, 2.725, 7.694], [1.735, 3.892, 5.725], [0.318, 4.396, 7.871], [6.416, 2.88, 9.15], [6.294, 5.914, 7.554], [4.848, 3.898, 11.645], [1.955, 4.387, 10.041], [0.259, 4.372, 6.244], [9.318, 0.576, 5.463], [8.961, 7.724, 11.596], [5.131, 6.697, 5.458], [9.446, 9.135, 11.003], [0.571, 4.934, 9.358], [0.876, 2.648, 11.745], [8.843, 1.992, 6.123], [10.344, 5.91, 5.841], [7.461, 5.685, 8.656], [9.013, 8.357, 6.103], [1.593, 8.544, 7.827], [6.82, 10.228, 9.524], [6.5, 4.325, 5.503], [7.422, 0.415, 13.182], [9.74, 10.236, 12.165], [5.953, 2.95, 6.104], [1.383, 8.004, 9.379], [6.328, 7.651, 12.309], [3.918, 0.04, 8.69], [9.913, 4.192, 10.276], [8.876, 0.932, 12.832], [4.874, 9.24, 8.529], [9.634, 3.344, 5.634], [9.035, 6.769, 6.305], [1.346, 0.962, 8.496], [1.999, 3.784, 11.55], [5.821, 3.281, 12.796], [6.416, 5.857, 5.924], [0.297, 8.977, 10.133], [2.049, 9.017, 6.345], [6.821, 1.358, 9.645], [10.226, 0.905, 8.526], [7.217, 6.478, 10.045], [4.352, 7.884, 7.796], [3.193, 3.701, 6.453], [0.652, 6.536, 9.353], [7.591, 6.832, 11.634], [0.735, 9.336, 5.487], [5.498, 9.235, 10.109], [7.734, 5.576, 12.601], [9.304, 1.963, 7.692], [5.61, 3.021, 14.418], [8.743, 6.346, 7.878], [9.842, 10.011, 7.8], [1.675, 5.006, 12.613], [4.4, 3.028, 5.54], [8.198, 9.677, 10.08], [3.531, 5.275, 6.934], [5.342, 3.453, 10.186], [3.421, 3.156, 11.873], [7.236, 1.981, 5.788], [2.794, 10.474, 6.452], [9.833, 9.723, 6.2], [7.792, 6.409, 5.35], [9.953, 2.702, 10.956], [8.773, 2.328, 11.982], [3.943, 6.858, 6.56], [9.895, 1.401, 9.999], [7.516, 4.09, 8.973], [6.348, 9.788, 7.996], [2.828, 7.73, 5.747], [3.059, 2.506, 7.575], [2.815, 0.906, 7.805], [9.681, 1.467, 14.204], [2.587, 8.29, 20.581], [0.823, 5.578, 18.342], [7.827, 10.444, 18.652], [1.129, 8.178, 18.544], [0.826, 5.892, 23.781], [4.327, 5.478, 18.549], [9.54, 4.188, 18.765], [0.852, 1.658, 20.078], [2.577, 8.556, 22.677], [7.824, 5.892, 23.781], [2.622, 3.067, 20.537], [6.055, 0.518, 20.382], [7.826, 7.145, 22.198], [4.342, 10.74, 18.536], [9.575, 8.556, 22.68], [6.016, 3.051, 20.548], [7.823, 4.421, 22.394], [6.072, 3.305, 22.684], [0.824, 9.671, 22.394], [9.573, 4.744, 24.209], [7.826, 0.64, 23.787], [7.823, 1.894, 22.206], [9.5, 8.468, 17.173], [0.825, 0.639, 23.788], [6.08, 9.993, 24.209], [2.575, 4.742, 24.211], [2.601, 4.284, 18.886], [9.588, 3.349, 16.747], [7.828, 9.673, 22.39], [6.114, 8.281, 20.55], [7.792, 6.808, 20.039], [2.134, 8.433, 15.702], [6.07, 1.937, 24.16], [7.952, 1.24, 16.131], [2.573, 7.185, 24.149], [0.817, 6.849, 20.058], [6.075, 7.187, 24.151], [4.324, 5.892, 23.78], [6.036, 4.268, 18.927], [4.321, 4.419, 22.391], [9.573, 9.991, 24.212], [9.576, 1.935, 24.16], [2.653, 9.578, 18.989], [7.191, 7.884, 18.286], [5.981, 9.548, 18.981], [2.572, 1.932, 24.162], [9.74, 9.59, 18.77], [6.072, 4.746, 24.206], [4.331, 1.672, 20.072], [6.079, 5.73, 20.358], [10.624, 6.923, 14.201], [2.573, 3.302, 22.686], [0.824, 7.144, 22.196], [4.325, 7.145, 22.196], [2.577, 9.99, 24.207], [7.778, 5.409, 18.481], [9.577, 7.185, 24.153], [9.569, 3.058, 20.486], [2.527, 5.738, 20.305], [0.825, 1.892, 22.204], [2.602, 0.526, 20.396], [4.835, 4.295, 14.923], [9.573, 3.304, 22.685], [4.308, 6.861, 20.065], [4.322, 1.893, 22.204], [6.078, 8.556, 22.677], [7.732, 2.927, 18.642], [4.327, 0.639, 23.787], [4.329, 9.672, 22.393], [9.521, 8.27, 20.334], [7.846, 1.551, 20.087], [0.825, 4.419, 22.394], [5.307, 1.566, 14.931], [0.905, 3.068, 18.649], [6.613, 10.45, 14.972], [8.784, 2.6, 15.385], [4.894, 9.23, 15.581], [3.437, 9.309, 13.07], [5.987, 5.759, 13.797], [1.532, 5.209, 15.642], [4.073, 6.958, 14.03], [6.486, 6.311, 15.933], [9.172, 6.135, 16.28], [7.82, 7.256, 16.56], [0.642, 5.278, 14.137], [9.845, 4.101, 14.217], [9.633, 0.565, 20.306], [4.302, 3.022, 18.565], [4.309, 7.714, 11.605], [0.926, 10.716, 18.519], [7.675, 8.553, 15.386], [4.714, 5.496, 11.84], [0.613, 7.127, 16.633], [9.575, 5.736, 20.207], [2.778, 7.938, 10.168], [3.57, 8.532, 14.645], [7.264, 3.429, 14.861], [4.288, 8.264, 18.641]]}, "run_times": ["melt and quench of 2 cells with the learned potential PET-MAD, 64 runs (170 atoms): 2,502 to 6,261 s each on 4 vCPUs (AMD EPYC, Intel Xeon).", "r²SCAN relaxation, 128 runs (170 atoms): 121 to 1,230 s each on 16 vCPUs (AMD EPYC, Intel Xeon).", "HSE06 single point, 4 runs (170 atoms): 420 to 879 s each on 16 vCPUs (AMD EPYC)."]}